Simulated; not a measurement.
{"formula": "Sr4SbNTe", "space_group": "Cmcm", "property": "band gap under pressure", "method": {"name": "r²SCAN+rVV10, from cells of slightly less and more volume with the shape and atoms relaxed, at 0 K", "program": "dft", "known_error": "In our tests of r²SCAN on nine mostly stiff crystals without moments, the gap's dE/d ln V was on average 1.0 eV from the measured one and its dE/dP 7 meV per GPa, though a soft crystal's error per GPa can be many times that."}, "notes": ["The slopes leave out spin–orbit coupling, which can change them.", "The remaining notes are on the crystal's structure and ground state.", "Without spin–orbit coupling, a narrow gap in r²SCAN+rVV10 of a compound of Sb, Te, Hg or Tl can be too wide as well as too narrow."], "structure": {"cell": {"a": 7.178, "b": 16.815, "c": 7.179}, "sites": [["Sr", "4c", 0, 0.0883, 0.25], ["Sr", "4c", 0, 0.4061, 0.25], ["Sr", "8d", 0.25, 0.25, 0], ["Sb", "4c", 0, 0.89, 0.25], ["N", "4c", 0, 0.253, 0.25], ["Te", "4c", 0, 0.6083, 0.25]], "relaxed_in": "r²SCAN+rVV10", "starting_structure": "a calculated one from the Alexandria database"}, "values": {"gap_slope_with_pressure_meV_per_GPa": -69.2, "gap_slope_with_log_volume_eV": 3.02, "least_direct_gap_slope_with_log_volume_eV": 2.84, "hydrostatic_bulk_modulus_GPa": 43.6}, "ground_state": {"method": "r²SCAN+rVV10", "program": "dft", "energy_above_hull_meV_per_atom": 26, "band_gap_eV": 0.69, "band_gap_with_spin_orbit_eV": 0.66, "magnetic_order": "none"}, "notes_on_the_results": {"notes": ["With 2% less and more volume (steps of 0.02 in ln V), and the shape and atoms relaxed, the pressure changes by +0.91 and −0.83 GPa, which is a bulk modulus of 43.6 GPa. Each 1% of volume changes a by 0.33%, b by 0.34% and c by 0.33%.", "The r²SCAN+rVV10 gap changes by −61 meV when squeezed and by +60 meV when stretched, so dE/d ln V is 3.02 eV and dE/dP is −69.2 meV per GPa.", "The least direct gap changes by −58 meV when squeezed and by +56 meV when stretched, so its dE/d ln V is 2.84 eV and its dE/dP is −65.1 meV per GPa."]}, "run_times": {"this_property": ["r²SCAN+rVV10 relaxation in a fixed cell, 6 runs (14 atoms, 120 k-points): from 14 s (2 steps) to 19 s (5 steps) on 16 vCPUs (AMD EPYC), summing to 1.7 min.", "r²SCAN+rVV10 single point with band energies, 3 runs (14 atoms, 75 k-points, bands at 30 k-points): 9 to 11 s each on 16 vCPUs (AMD EPYC), summing to 29 s.", "Together these used 34 vCPU-minutes."]}}